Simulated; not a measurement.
{"formula": "Ag2InS3", "space_group": "Fdd2", "property": "relaxed structure and formation energy", "method": {"name": "r²SCAN", "program": "dft", "known_error": "On compounds other than oxides and halides in our tests, it missed measured formation enthalpies by 0.06 eV per atom and volumes by 1.6% on average. Its competing phases and elements may have used any of our builds. Put on one zero, their energies agreed within 0.13 meV per atom in nine of ten, but about one magnetic run in fifty ended in another state."}, "notes": ["A learned potential took the relaxation's first steps, and DFT finished it. No distortion of lower symmetry was looked for, except any that an order of spins or orbitals brings, so the crystal may be unstable against one.", "The hull is built from a list of measured and predicted phases of these elements, in the same method. Most of those were relaxed by a learned potential and then loosely by DFT, which in a few left the potential's cell as it was.", "In our tests the cohesive energies of 22 transition metals missed by 0.4 eV per atom on average, and a compound carries its elements' errors in proportion.", "The states at the Fermi level are averaged over about 0.1 eV.", "A label such as Ag1 counts that element's sites, in the structure's order.", "The formation energy is relative to fcc Ag, tetragonal In and orthorhombic S₈.", "Our list of phases has no other structure of this formula, so none was compared."], "structure": {"cell": {"a": 8.153, "b": 24.528, "c": 11.48}, "sites": [["Ag", "8a", 0, 0, 0], ["Ag", "8a", 0, 0, 0.4954], ["Ag", "16b", 0.0051, 0.1667, 0.4912], ["In", "16b", 0.0096, 0.3326, 0.4953], ["S", "16b", 0.0023, 0.2494, 0.8717], ["S", "16b", 0.0051, 0.4172, 0.8718], ["S", "16b", 0.0073, 0.4153, 0.3683]], "relaxed_in": "r²SCAN", "before_relaxation": {"source": "a calculated one from the Alexandria database", "space_group": "Fdd2", "cell": {"a": 8.221, "b": 24.691, "c": 11.593}, "sites": [["Ag", "8a", 0, 0, 0], ["Ag", "8a", 0, 0, 0.4965], ["Ag", "16b", 0.0052, 0.1666, 0.4921], ["In", "16b", 0.0095, 0.3326, 0.4956], ["S", "16b", 0.0017, 0.2497, 0.8715], ["S", "16b", 0.0045, 0.4173, 0.8722], ["S", "16b", 0.0063, 0.4155, 0.3684]]}}, "values": {"formation_energy_eV_per_atom": -0.343, "energy_above_hull_meV_per_atom": 76, "cohesive_energy_eV_per_atom": 3.18, "band_gap_eV": 0.0, "states_at_fermi_level_per_eV_per_atom": 0.48, "unenhanced_sommerfeld_coefficient_mJ_per_K2_per_mol_of_atoms": 1.13, "density_g_per_cm3": 4.94, "volume_Å3_per_atom": 23.91, "magnetic_order": "none", "dimensions_of_bonding": 3, "is_polar": true, "nearest_neighbours_Å": {"Ag–S": 2.46, "In–S": 2.46}, "neighbours": {"Ag1": "4 S (2 at 2.49 and 2 at 2.57 Å) [AgS₄ tetrahedron]", "Ag2 and Ag3": "4 S at 2.46 to 2.59 Å [AgS₄ tetrahedron, angles 106 to 113°]", "In": "4 S (1 at 2.46, 1 at 2.47 and 2 at 2.50 Å) [InS₄ tetrahedron]", "S1 and S2": "1 In at 2.46 to 2.47 Å and 3 Ag at 2.46 to 2.49 Å", "S3": "2 In at 2.50 Å and 2 Ag at 2.57 and 2.59 Å"}, "shortest_distances_of_other_pairs_Å": {"Ag–In": 3.96, "Ag–Ag": 3.98}, "lowest_mixture_of_other_formulas": [{"formula": "AgInS2", "space_group": "I-42d", "share_of_atoms": 0.667, "formation_energy_eV_per_atom": -0.576, "structure_is_from": "the Materials Project"}, {"formula": "AgS2", "space_group": "Pa-3", "share_of_atoms": 0.167, "formation_energy_eV_per_atom": -0.08, "structure_is_by_analogy": true}, {"formula": "Ag2S", "space_group": "Cmcm", "share_of_atoms": 0.167, "formation_energy_eV_per_atom": -0.125, "structure_is_from": "the Materials Project"}], "energy_above_that_mixture_meV_per_atom": 76}, "notes_on_the_results": {"notes": ["Through its 4 S, Ag1 shares corners with 6 Ag (Ag–S–Ag 107 to 110°) and 6 In. Through its 4 S, Ag2 shares corners with 8 Ag (Ag–S–Ag 110 to 111°) and 4 In. Through its 4 S, Ag3 shares corners with 7 Ag (Ag–S–Ag 107 to 111°) and 5 In. Through its 4 S, In shares corners with 10 Ag and 2 In (In–S–In 110°).", "No lower state came from starting with parallel or opposed spins."]}, "run_times": {"relaxation_and_ground_state": ["The learned potential PET-MAD, first guess at the structure, which DFT may not use (24 atoms): 17 s on 4 vCPUs (AMD EPYC).", "r²SCAN single point, 2 runs (24 atoms): 44 s (60 k-points, light settings) and 89 s (25 k-points, spin-polarised) on 4 vCPUs (Intel Xeon).", "r²SCAN single point, 13 runs: from 9 s (24 atoms, 75 k-points, light settings) to 40 s (48 atoms, 30 k-points, spin-polarised, light settings) on 16 vCPUs, summing to 5.5 min.", "r²SCAN relaxation (24 atoms, 96 k-points, 4 steps): 25 s on 16 vCPUs (AMD EPYC).", "r²SCAN single point with band energies (24 atoms, 96 k-points, bands at 77 k-points): 36 s on 16 vCPUs (AMD EPYC).", "Together these used 1.9 vCPU-hours."]}}